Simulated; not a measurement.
{"formula": "La2Ir2Si2C", "space_group": "C2/m", "property": "plasma frequency and Fermi velocity", "method": {"name": "r²SCAN", "program": "The DFT code and BoltzTraP2 26.3.1", "known_error": "In our tests on 28 metals, its plasma frequencies missed the measured ones by 13% in the median and were mostly too high, most of all in the magnets Fe and FeSn, at 1.7 and 2.6 times the measured."}, "notes": ["BoltzTraP2 interpolated the bands from 457 irreducible k-points. The sums over the Fermi surface are at 300 K, without spin–orbit coupling. The plasma frequency is Drude's, unscreened. All electrons are taken to have one mean free path λ, which isn't calculated. Correlations that make electrons heavier are left out."], "values": {"plasma_frequency_eV": 2.96, "rms_fermi_velocity_1e5_m_per_s": 3.38, "resistivity_times_mean_free_path_1e-16_ohm_m2": 21.0, "lowest_plasma_frequency_eV": 2.15, "highest_plasma_frequency_eV": 3.33, "resistivity_times_mean_free_path_along_best_axis_1e-16_ohm_m2": 17.0, "resistivity_times_mean_free_path_along_worst_axis_1e-16_ohm_m2": 34.0}, "structure": {"cell": {"a": 11.37, "b": 4.105, "c": 7.222, "beta": 127.3}, "sites": [["La", "4i", 0.4339, 0, 0.6869], ["Ir", "4i", 0.1907, 0, 0.0728], ["Si", "4i", 0.1803, 0, 0.7284], ["C", "2a", 0, 0, 0]], "relaxed_in": "r²SCAN", "starting_structure": "a calculated one from the Alexandria database"}, "ground_state": {"method": "r²SCAN", "program": "dft", "energy_above_hull_meV_per_atom": 80, "magnetic_order": "none"}, "notes_on_the_results": {"notes": ["The plasma frequency is 3.33 eV along b, 3.25 at 5° from the normal to the bc plane and 2.15 at 5° from c, with a root mean square of 2.96. On their own k-mesh, these sums have 0.56 states per eV and atom at the Fermi level.", "The resistivity times λ is 17.0 × 10⁻¹⁶ Ω m² at 5° from the normal to the bc plane, 18.2 along b and 34.0 at 5° from c, with a harmonic mean of 21.0."]}, "run_times": {"this_property": ["r²SCAN single point with band energies, 3 runs (7 atoms, 360 k-points): from 8 s (bands at 164 k-points) to 12 s (bands at 320 k-points) on 16 vCPUs (AMD EPYC), summing to 30 s.", "BoltzTraP2, band interpolation and Boltzmann transport, 2 runs (7 atoms, 4 bands): 4 s (164 irreducible k-points) and 5 s (457 irreducible k-points) on 4 vCPUs (AMD EPYC).", "Together these used 8.6 vCPU-minutes."]}}